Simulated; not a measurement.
{"formula": "Y3Mn2Ga9", "space_group": "Immm", "property": "Bader charges", "method": {"name": "r²SCAN, with Bader's analysis of the density", "program": "our DFT code", "known_error": "In our tests on over 100 crystals, our DFT code's and VASP's mean charges of an element differed by 0.01 e in the median, and by about 0.3 e at most, in perchlorates, where our DFT code's match a calculation with all the electrons."}, "notes": ["Sites are numbered by element in the order of the structure's list, and are given only where an element's atoms differ by 0.05 e or more.", "A Bader charge is not an oxidation state: in a salt it's usually smaller, and in an alloy it also counts how the atoms share the space.", "Our own script averages the atoms' charges, and gives any maximum of the density on a bond between two like atoms of a non-metal or metalloid to those atoms.", "Electrons between the atoms, as in an electride, count as an atom's unless the density has a maximum there.", "The remaining notes are on the crystal's structure and ground state.", "r²SCAN can give a metal moments that are too large, or that the real one lacks, and can choose the wrong order."], "structure": {"cell": {"a": 4.189, "b": 9.411, "c": 12.812}, "sites": [["Y", "2a", 0, 0, 0], ["Y", "4i", 0, 0, 0.2985], ["Mn", "4h", 0, 0.1812, 0.5], ["Ga", "2d", 0.5, 0, 0.5], ["Ga", "8l", 0, 0.2835, 0.1354], ["Ga", "8l", 0, 0.3639, 0.3456]], "relaxed_in": "r²SCAN", "starting_structure": "a calculated one from the Alexandria database"}, "values": {"mean_charges_e": {"Y": 1.58, "Mn": 0.21, "Ga": -0.57}, "charges_of_unlike_sites_e": {"Ga1": -0.45, "Ga2": -0.53, "Ga3": -0.64}, "mean_basin_volumes_Å3": {"Y": 16.0, "Mn": 14.8, "Ga": 19.4}}, "ground_state": {"method": "r²SCAN", "program": "our DFT code", "energy_above_hull_meV_per_atom": 23, "magnetic_order": "antiferromagnetic"}, "run_times": {"this_property": ["Our DFT code, r²SCAN single point with Bader charges (28 atoms, 192 k-points, spin-polarised): 4.6 min on 16 vCPUs (Intel Xeon)."]}}